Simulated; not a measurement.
{"material": "amorphous SiO₂/largely crystalline HfO₂ with an oxide layer of 75% Sr and 25% Ge", "family": "dipole layers between amorphous silica and largely crystalline hafnia", "design": {"dopant": "Ge", "codopant": "Sr", "share": 75}, "added_cations_1e14_per_cm2": {"Ge": 1.81, "Sr": 5.44}, "method": "Learned potentials made this structure. NEP89 quenched the two films, and PET-MAD relaxed them, and then, with every mass set to 25 u, melted the middle of the stack at 5000 K, held it at 3200 K for 4.5 ps, cooled it to 1400 K in 9 ps and then to 100 K, and relaxed it. r²SCAN at 500 eV (PAW, Γ point, dipole correction) then relaxed it for up to 12 steps, towards 0.12 eV/Å. Atoms tagged 0 stayed where the potentials put them, and those tagged 2 moved as one body. The undoped stacks' and crystalline oxides' values were calculated beforehand in the DFT code, with the same PAW files. A threshold shift is the vacuum step of a blank, which is the same stack with a layer of HfO₂, less this stack's.", "check_against_measurements": "This method missed its check: for six elements, differences between mean shifts were 0.32 V off, where 0.25 was allowed and predicting no change gives 0.44. That supports a large change's direction, and not its size. The other quantities are unchecked. No measured shift was compared for Ge. Measured with Sr alone, in other stacks: the most negative of five caps of unknown dose (Kirsch et al., Applied Physics Letters, 2008), whose shifts were 0.25 to 0.6 V in size (Sivasubramani et al., VLSI Symposium 2007).", "limits": "There is no silicon channel, gate metal or fixed charge, and the layer was put at the interface by hand. The potentials have no explicit long-range electrostatics. PET-MAD's energies favour large dipoles more than r²SCAN's do, so it probably exaggerates differences between layers. The slab's free faces can set its gap. The melt's height is fixed by an assumed volume for each oxide, which the added thickness mostly repeats.", "note": "This is one small glass. Its step scatters from glass to glass by 0.6 to 1.2 V, depending on the layer, so only the mean of many is a prediction. A state's shares are as the DFT code divides it among the atoms, and another division would give other shares.", "zero_of_the_shifts": "The blank only adds HfO₂ to HfO₂, which should shift nothing, yet its vacuum step lies 0.26 ± 0.05 V from that of the stack with no layer, for an unknown cause. So the zero of these shifts is unsure by about that much, and those from the blank were mostly more negative than the measured ones.", "threshold_shift_of_all_cells_V": {"mean": -0.923, "standard_error": 0.083, "cells": 128, "mean_from_the_stack_with_no_layer": -0.659}, "r2SCAN": {"vacuum_step_hafnia_less_silica_eV": -1.765, "slab_gap_eV": 3.272, "highest_filled_state_shares": {"Si": 0.02, "O": 0.94, "Hf": 0.03, "Sr": 0.0, "Ge": 0.0}, "lowest_empty_state_shares": {"Si": 0.0, "O": 0.45, "Hf": 0.55, "Sr": 0.0, "Ge": 0.0}, "threshold_shift_V": -0.539, "largest_force_left_eV_per_angstrom": 0.091, "dopants": {"Ge": {"effective_coordination_number": 4.01, "oxygen_bond_angstrom": 1.771, "share_of_its_oxygens_on_Si": 0.38, "share_of_its_oxygens_on_Hf": 0.75}, "Sr": {"effective_coordination_number": 5.34, "oxygen_bond_angstrom": 2.569, "share_of_its_oxygens_on_Si": 0.53, "share_of_its_oxygens_on_Hf": 0.63}}, "Si_O_Si_bridges": 41, "oxygens_on_one_Si": 15, "O_O_bonds": 0}, "structure_from_the_learned_potentials": {"cell_angstrom": [10.5, 10.5, 29.0], "elements": "Si O Si Si Si O O Si O O Si O O O O O Si O Si O O O O Si O Si Si O O O O Si O O O Si Si Si O O O Si Si Si Si O Si O O O O O O Si O O Si O O O O O O O O O Si O O Si O O Hf Hf O O O O Hf O Hf O O O O O O O Hf O O O O Hf Hf O O O Hf Hf O O Hf Hf O O O Hf O O O O O O O Hf Hf O Hf O O O O O O O O Hf O Hf O Hf Hf O O Hf O Hf O Hf O Hf Hf O Sr O O Sr Ge O Sr O Sr O O Sr Ge O O O O Sr", "tags": "000101000001100001110101011000110100001110110110101011000011010011101011212221211122111211212222122122212211221122212211112211121211211221221111111111111111111111", "positions_angstrom": [[4.517, 4.554, 6.122], [3.075, 4.313, 6.815], [4.161, 9.939, 6.139], [8.522, 5.532, 12.701], [8.043, 7.101, 6.205], [4.065, 0.786, 10.192], [4.951, 3.144, 5.465], [3.866, 0.668, 8.62], [1.1, 3.578, 8.482], [8.564, 9.489, 8.57], [5.426, 1.963, 6.482], [9.519, 9.622, 11.128], [9.254, 8.565, 13.607], [9.339, 2.092, 8.21], [1.422, 2.11, 6.375], [8.844, 5.83, 5.608], [1.598, 0.598, 6.955], [8.362, 5.966, 14.214], [0.927, 1.499, 13.306], [7.637, 7.929, 10.439], [9.036, 8.365, 6.267], [4.393, 3.991, 11.562], [6.899, 2.22, 7.048], [9.058, 2.789, 11.679], [2.257, 0.732, 8.434], [6.424, 6.986, 10.905], [8.969, 8.658, 9.917], [7.51, 6.721, 7.702], [4.508, 1.939, 7.836], [8.569, 0.456, 6.313], [1.546, 5.804, 10.735], [0.389, 6.828, 10.991], [5.689, 4.797, 7.229], [3.65, 0.606, 16.814], [2.621, 10.382, 5.92], [6.006, 6.187, 8.001], [9.541, 4.578, 6.324], [8.461, 1.982, 6.829], [0.546, 10.366, 13.335], [5.822, 6.161, 9.601], [0.908, 8.072, 12.024], [9.264, 9.726, 7.103], [10.006, 2.824, 15.957], [5.061, 10.409, 16.299], [1.624, 3.633, 6.929], [6.947, 9.764, 12.775], [10.304, 9.195, 12.489], [5.227, 0.574, 5.667], [7.064, 5.736, 11.87], [0.638, 4.596, 6.064], [2.501, 1.59, 13.082], [5.017, 7.252, 7.28], [9.641, 6.252, 11.846], [7.421, 0.799, 13.26], [9.304, 4.631, 7.957], [4.519, 5.859, 5.131], [5.155, 7.275, 5.654], [0.322, 10.137, 7.148], [8.666, 1.355, 12.459], [5.254, 7.749, 11.646], [6.736, 7.377, 5.27], [7.502, 2.966, 11.016], [4.384, 8.617, 5.232], [4.37, 9.854, 7.778], [10.184, 7.583, 9.699], [9.835, 3.553, 10.388], [7.765, 9.097, 14.066], [8.979, 3.137, 5.807], [8.336, 3.062, 15.968], [10.008, 3.449, 8.842], [0.26, 2.333, 12.092], [6.908, 8.151, 14.984], [3.69, 2.913, 22.349], [2.132, 4.169, 19.676], [8.933, 1.502, 21.864], [3.692, 1.54, 23.823], [1.943, 4.03, 22.047], [1.591, 9.262, 18.145], [0.191, 2.916, 22.344], [7.084, 3.679, 20.267], [2.444, 7.398, 18.451], [3.702, 5.448, 18.794], [5.438, 1.502, 21.863], [3.688, 6.8, 23.794], [6.093, 1.697, 13.144], [9.039, 6.918, 19.041], [6.642, 6.008, 19.185], [1.945, 9.287, 22.035], [5.386, 4.317, 19.185], [3.569, 7.441, 16.895], [7.19, 4.361, 23.868], [6.357, 3.965, 17.292], [3.687, 4.358, 23.869], [0.194, 8.17, 22.315], [5.438, 5.508, 23.433], [8.939, 4.028, 22.052], [5.956, 6.367, 16.508], [3.696, 9.596, 23.853], [8.943, 0.246, 23.441], [10.154, 5.804, 17.528], [5.438, 4.028, 22.057], [0.192, 4.361, 23.862], [7.193, 8.167, 22.319], [9.578, 2.105, 19.049], [0.19, 6.8, 23.787], [5.436, 6.755, 21.841], [3.177, 0.796, 19.508], [7.215, 5.013, 15.55], [5.448, 9.285, 22.038], [1.943, 6.76, 21.837], [5.699, 9.26, 17.319], [10.27, 0.293, 19.62], [7.188, 1.542, 23.824], [0.195, 9.598, 23.853], [0.192, 1.542, 23.814], [7.185, 7.535, 17.754], [3.694, 8.168, 22.317], [7.188, 6.801, 23.796], [8.307, 5.321, 20.123], [4.612, 9.67, 14.929], [7.73, 1.495, 18.496], [0.377, 8.344, 20.296], [8.934, 6.757, 21.838], [7.197, 9.597, 23.858], [1.159, 5.781, 19.026], [3.301, 8.494, 20.036], [7.264, 8.65, 20.047], [1.942, 5.508, 23.426], [3.761, 6.496, 14.329], [7.188, 2.914, 22.35], [0.477, 3.028, 20.218], [6.115, 3.592, 12.283], [8.94, 5.508, 23.428], [3.849, 3.379, 20.294], [8.422, 6.322, 16.722], [5.445, 0.246, 23.442], [1.946, 1.504, 21.862], [9.155, 9.009, 19.537], [8.943, 9.285, 22.036], [1.946, 0.246, 23.439], [6.041, 4.364, 14.167], [1.758, 9.978, 19.961], [4.845, 7.662, 15.394], [5.216, 2.214, 18.454], [0.121, 9.558, 16.178], [9.249, 4.244, 18.751], [8.814, 3.947, 12.854], [2.702, 5.142, 15.991], [6.832, 2.264, 17.204], [0.204, 4.284, 16.212], [2.41, 2.854, 10.798], [6.088, 1.167, 16.088], [3.503, 6.211, 11.976], [8.08, 0.13, 14.666], [8.68, 9.021, 17.621], [5.556, 10.411, 19.776], [3.53, 1.755, 18.117], [0.968, 7.046, 16.799], [0.269, 2.046, 14.744], [10.282, 1.831, 17.239], [2.462, 3.114, 17.904], [4.415, 10.393, 12.386]]}, "structure_after_r2SCAN": {"cell_angstrom": [10.5, 10.5, 29.0], "elements": "Si O Si Si Si O O Si O O Si O O O O O Si O Si O O O O Si O Si Si O O O O Si O O O Si Si Si O O O Si Si Si Si O Si O O O O O O Si O O Si O O O O O O O O O Si O O Si O O Hf Hf O O O O Hf O Hf O O O O O O O Hf O O O O Hf Hf O O O Hf Hf O O Hf Hf O O O Hf O O O O O O O Hf Hf O Hf O O O O O O O O Hf O Hf O Hf Hf O O Hf O Hf O Hf O Hf Hf O Sr O O Sr Ge O Sr O Sr O O Sr Ge O O O O Sr", "tags": "000101000001100001110101011000110100001110110110101011000011010011101011212221211122111211212222122122212211221122212211112211121211211221221111111111111111111111", "positions_angstrom": [[4.517, 4.554, 6.122], [3.075, 4.313, 6.815], [4.161, 9.939, 6.139], [8.504, 5.482, 12.654], [8.043, 7.101, 6.205], [4.058, 0.774, 10.191], [4.951, 3.144, 5.465], [3.866, 0.668, 8.62], [1.1, 3.578, 8.482], [8.564, 9.489, 8.57], [5.426, 1.963, 6.482], [9.495, 9.591, 11.119], [9.214, 8.513, 13.582], [9.339, 2.092, 8.21], [1.422, 2.11, 6.375], [8.844, 5.83, 5.608], [1.598, 0.598, 6.955], [8.337, 5.934, 14.16], [0.882, 1.436, 13.274], [7.626, 7.896, 10.417], [9.036, 8.365, 6.267], [4.349, 3.913, 11.547], [6.899, 2.22, 7.048], [9.027, 2.735, 11.646], [2.257, 0.732, 8.434], [6.416, 6.962, 10.893], [8.953, 8.634, 9.9], [7.51, 6.721, 7.702], [4.508, 1.939, 7.836], [8.569, 0.456, 6.313], [1.529, 5.78, 10.672], [0.366, 6.791, 10.95], [5.689, 4.797, 7.229], [3.614, 0.669, 16.693], [2.621, 10.382, 5.92], [6.006, 6.187, 8.001], [9.541, 4.578, 6.324], [8.461, 1.982, 6.829], [0.496, 10.305, 13.335], [5.793, 6.145, 9.596], [0.87, 8.023, 12.008], [9.264, 9.726, 7.103], [9.953, 2.819, 15.89], [5.024, 10.454, 16.208], [1.624, 3.633, 6.929], [6.928, 9.718, 12.734], [10.265, 9.138, 12.472], [5.227, 0.574, 5.667], [7.049, 5.694, 11.824], [0.638, 4.596, 6.064], [2.456, 1.507, 13.044], [5.017, 7.252, 7.28], [9.623, 6.194, 11.795], [7.382, 0.754, 13.229], [9.304, 4.631, 7.957], [4.519, 5.859, 5.131], [5.155, 7.275, 5.654], [0.322, 10.137, 7.148], [8.628, 1.312, 12.441], [5.247, 7.733, 11.635], [6.736, 7.377, 5.27], [7.476, 2.902, 10.973], [4.384, 8.617, 5.232], [4.37, 9.854, 7.778], [10.166, 7.564, 9.669], [9.814, 3.539, 10.384], [7.73, 9.06, 14.033], [8.979, 3.137, 5.807], [8.283, 3.033, 15.895], [10.008, 3.449, 8.842], [0.222, 2.246, 12.043], [6.864, 8.126, 14.954], [3.672, 2.981, 22.252], [2.115, 4.218, 19.595], [8.916, 1.57, 21.766], [3.674, 1.609, 23.726], [1.925, 4.099, 21.949], [1.554, 9.289, 18.056], [0.174, 2.984, 22.247], [7.063, 3.736, 20.184], [2.41, 7.424, 18.391], [3.686, 5.54, 18.814], [5.421, 1.57, 21.766], [3.67, 6.868, 23.697], [6.052, 1.646, 13.108], [9.029, 6.953, 18.951], [6.624, 6.05, 19.085], [1.927, 9.356, 21.938], [5.363, 4.362, 19.106], [3.503, 7.464, 16.81], [7.173, 4.429, 23.77], [6.379, 3.996, 17.247], [3.669, 4.426, 23.772], [0.176, 8.239, 22.218], [5.421, 5.577, 23.336], [8.921, 4.096, 21.955], [5.874, 6.369, 16.425], [3.679, 9.665, 23.756], [8.926, 0.314, 23.344], [10.106, 5.819, 17.43], [5.421, 4.097, 21.96], [0.175, 4.429, 23.764], [7.176, 8.235, 22.222], [9.527, 2.15, 18.999], [0.172, 6.869, 23.69], [5.418, 6.824, 21.744], [3.103, 0.87, 19.372], [7.153, 5.019, 15.49], [5.43, 9.353, 21.941], [1.925, 6.828, 21.74], [5.64, 9.312, 17.243], [10.241, 0.336, 19.542], [7.17, 1.611, 23.727], [0.177, 9.666, 23.756], [0.175, 1.61, 23.717], [7.139, 7.567, 17.643], [3.677, 8.236, 22.219], [7.17, 6.869, 23.698], [8.284, 5.378, 20.028], [4.583, 9.689, 14.849], [7.692, 1.513, 18.432], [0.36, 8.387, 20.199], [8.917, 6.825, 21.74], [7.179, 9.666, 23.761], [1.122, 5.804, 18.908], [3.287, 8.573, 19.945], [7.246, 8.699, 19.955], [1.924, 5.577, 23.328], [3.695, 6.549, 14.223], [7.17, 2.983, 22.253], [0.458, 3.082, 20.13], [6.084, 3.536, 12.242], [8.922, 5.577, 23.33], [3.824, 3.404, 20.202], [8.361, 6.331, 16.65], [5.428, 0.315, 23.345], [1.929, 1.572, 21.764], [9.131, 9.042, 19.418], [8.925, 9.354, 21.938], [1.928, 0.315, 23.342], [6.0, 4.342, 14.104], [1.72, 10.036, 19.853], [4.784, 7.677, 15.316], [5.176, 2.269, 18.351], [0.115, 9.542, 16.076], [9.217, 4.278, 18.672], [8.791, 3.897, 12.816], [2.577, 5.207, 15.852], [6.822, 2.286, 17.122], [0.116, 4.3, 16.101], [2.393, 2.74, 10.77], [6.058, 1.203, 16.003], [3.506, 6.153, 11.873], [8.028, 0.088, 14.636], [8.648, 9.036, 17.509], [5.487, 10.436, 19.66], [3.495, 1.828, 17.988], [0.914, 7.066, 16.699], [0.214, 2.007, 14.696], [10.252, 1.882, 17.201], [2.456, 3.214, 17.79], [4.397, 10.318, 12.354]]}, "run_times": ["melt and quench of 2 cells with the learned potential PET-MAD, 64 runs (162 atoms): 2,434 to 6,188 s each on 4 vCPUs (AMD EPYC, Intel Xeon).", "r²SCAN relaxation, 128 runs (162 atoms): 106 to 1,242 s each on 16 vCPUs (AMD EPYC, Intel Xeon).", "HSE06 single point, 4 runs (162 atoms): 413 to 866 s each on 16 vCPUs (AMD EPYC, Intel Xeon)."]}